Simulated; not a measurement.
{"formula": "Co2IrPt", "space_group": "R-3m", "property": "plasma frequency and Fermi velocity", "method": {"name": "r²SCAN", "program": "The DFT code and BoltzTraP2 26.3.1", "known_error": "In our tests on 28 metals, its plasma frequencies missed the measured ones by 13% in the median and were mostly too high, most of all in the magnets Fe and FeSn, at 1.7 and 2.6 times the measured."}, "notes": ["BoltzTraP2 interpolated the bands from 420 irreducible k-points. The sums over the Fermi surface are at 300 K, without spin–orbit coupling. The plasma frequency is Drude's, unscreened. All electrons are taken to have one mean free path λ, which isn't calculated. Correlations that make electrons heavier are left out.", "These are the figures of the magnetic order that is given, and can change much with that order.", "The remaining notes are on the crystal's structure and ground state.", "r²SCAN puts the magnetic metals Cr, Fe and Co too low in energy beside many of their compounds, so one that has been made can seem unstable, most of all where that element is among its competing phases.", "r²SCAN can give a metal moments that are too large, or that the real one lacks, and can choose the wrong order."], "caution": "The crystal's structure or ground state is in some doubt; see the notes after the results.", "structure": {"cell": {"a": 2.669, "c": 25.549}, "sites": [["Co", "6c", 0, 0, 0.2512], ["Ir", "3a", 0, 0, 0], ["Pt", "3b", 0, 0, 0.5]], "relaxed_in": "r²SCAN", "starting_structure": "a calculated one from the Alexandria database"}, "values": {"plasma_frequency_eV": 6.51, "rms_fermi_velocity_1e5_m_per_s": 4.57, "resistivity_times_mean_free_path_1e-16_ohm_m2": 6.57, "lowest_plasma_frequency_eV": 4.51, "highest_plasma_frequency_eV": 7.31, "resistivity_times_mean_free_path_along_best_axis_1e-16_ohm_m2": 5.45, "resistivity_times_mean_free_path_along_worst_axis_1e-16_ohm_m2": 11.1, "spin_polarisation_of_current_percent": 24}, "ground_state": {"method": "r²SCAN", "program": "dft", "energy_above_hull_meV_per_atom": 97, "magnetic_order": "ferromagnetic", "kind_of_order_is_decided_in_this_method": false}, "notes_on_the_results": {"notes": ["The plasma frequency is 7.31 eV in the ab plane and 4.51 along c, with a root mean square of 6.51.", "The resistivity times λ is 5.45 × 10⁻¹⁶ Ω m² in the ab plane and 11.1 along c, with a harmonic mean of 6.57.", "The mean plasma frequency is 5.12 eV for the majority spin and 4.02 eV for the minority spin, which add in squares. In these sums the two spins have 0.16 and 0.86 states per eV and atom, with root-mean-square velocities of 8.97 and 3.08 × 10⁵ m/s. With one relaxation time, the current's spin polarisation is 24%, in favour of the majority spin.", "The remaining notes are on the crystal's structure and ground state.", "The magnetic order is undecided, since the lowest states are too close to rank with confidence."]}, "run_times": {"this_property": ["r²SCAN single point with band energies, 3 runs (4 atoms, 5,400 k-points, spin-polarised): from 24 s (bands at 160 k-points) to 44 s (bands at 420 k-points) on 16 vCPUs (Intel Xeon), summing to 93 s.", "BoltzTraP2, band interpolation and Boltzmann transport, 2 runs (4 atoms): 29 s (15 bands, 420 irreducible k-points) and 34 s (16 bands, 160 irreducible k-points) on 4 vCPUs (Intel Xeon).", "Together these used 29 vCPU-minutes."]}}